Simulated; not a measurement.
{"formula": "SrMg6Ag6", "space_group": "Immm", "property": "optical response and colour of a metal", "method": {"name": "r²SCAN", "program": "dft", "known_error": "In our tests on 21 metals, its reflectance near 633 nm missed the measured one by 4 percentage points in the median, but by 19 to 28 in copper, TiN and AuAl₂, and in an earlier test by 38 in VN."}, "notes": ["The spectrum is that of independent particles, without local fields or spin–orbit coupling. The free electrons' damping isn't calculated, but taken as 0.1 eV. The transitions between bands are smeared by 0.1 eV, and their lifetimes, which would smooth peaks and dips, are left out.", "A reflectance is a flat surface's at normal incidence, and the colour is that of its mirror reflection in daylight. They and ε are means over polarisations. The film is free-standing and has that mean ε, and the sunlight is AM1.5G. The sphere is far smaller than the wavelength, and a value for a range is a mean over photon energy.", "r²SCAN puts the filled d bands of Ag too high, so any transitions from them begin too low, in a true metal by some tenths of an eV.", "The lowest plasmon is taken as the first energy at which ε₁ rises through zero with an ε₂ under 2, or under 5 if that zero is sharp. The strongest peak of energy loss can lie far higher. Over 8 eV ε₁ often grazes zero, so the plasmon can be many eV wide, and another zero could have counted. Its energy hasn't been tested against measurement."], "values": {"unscreened_plasma_energy_of_free_electrons_eV": 5.49, "least_unscreened_plasma_energy_over_polarisations_eV": 5.22, "polarisation_of_plasmon_and_onset": "along b", "lowest_plasmon_eV": 9.27, "interband_onset_eV": null, "reflectance_percent": {"450 nm": 74, "550 nm": 86, "633 nm": 87, "650 nm": 88}, "permittivity_at_633_nm": {"ε1": -18, "ε2": 5.9}, "interband_ε2": {"0.5 eV": 140, "0.75 eV": 69, "1 eV": 35, "1.25 eV": 18, "1.5 eV": 10, "2 eV": 5.3, "3 eV": 3.6, "5 eV": 3.1}, "plasmonic_quality_−ε1/ε2_at_633_nm": 3.1, "colour_CIELAB": {"L*": 94, "a*": -2, "b*": 8, "C*": 8}, "sunlight_absorbed_by_an_opaque_piece_percent": 15, "daylight_through_a_10_nm_film_percent": 44, "width_of_hyperbolic_range_eV": 0.0, "absorption_of_a_small_sphere_in_water_um2_per_um3": {"400 to 700 nm": 25, "700 to 1350 nm": 1.5}, "mean_interband_ε2_from_800_to_2500_nm": 46}, "structure": {"cell": {"a": 5.573, "b": 9.668, "c": 9.959}, "sites": [["Sr", "2a", 0, 0, 0], ["Mg", "4g", 0, 0.3463, 0], ["Mg", "4i", 0, 0, 0.3517], ["Mg", "4j", 0.5, 0, 0.2045], ["Ag", "4h", 0, 0.2749, 0.5], ["Ag", "8k", 0.25, 0.25, 0.25]], "relaxed_in": "r²SCAN", "starting_structure": "a calculated one from the Alexandria database"}, "ground_state": {"method": "r²SCAN", "program": "dft", "energy_above_hull_meV_per_atom": 51, "magnetic_order": "none"}, "notes_on_the_results": {"notes": ["The free electrons' plasma energy is 5.49 eV (5.3 along a, 6.0 along b and 5.2 along c). The plasmon is given for light polarised along b, where the crystal conducts best. With the transitions between bands, the lowest plasmon lies at 9.27 eV, where that polarisation's ε₁ rises through zero and ε₂, with the free electrons' part, is 0.94.", "For light polarised along b, the ε₂ of the transitions between bands is already over 1 at 0.3 eV, the lowest energy that is looked at, so no onset is given. A clear window, in which it stays under 1 just above the plasmon, is looked for only where the plasmon lies under 5 eV.", "At 633 nm, depending on the polarisation, it reflects 87% along a, 90% along b and 86% along c, a contrast of 4 points.", "The absorption of a small sphere of it in water has no strong, clear peak between 0.5 and 5 eV, but rises to 140 μm² per μm³ by 5 eV. The sphere's plasmon needs ε₁ near −3.5 and a small ε₂."]}, "run_times": {"this_property": ["r²SCAN single point with independent-particle optics (13 atoms, 256 k-points, 128-point k-mesh for the optics, 176 bands, k·p interpolation between the k-points): 5.2 min on 4 vCPUs (Intel Xeon)."]}}